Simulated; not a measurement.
{"step": "Si–O + H₂O → Si–OH + H–O", "site": "one of the stack's own Si–O bonds", "place": "1.3 Å into the amorphous SiO₂ from interface 1, the Ga face, (0001), of GaN under SiO₂", "stack": "SiO₂ on the polar faces of GaN", "series": ["the reactions of one bond (at Si185–O153, one of the stack's own Si–O bonds) in a stack of SiO₂ on the polar faces of GaN, by the reagent", "the step X–Y + H₂O → X–OH + H–Y (X and Y are the bond's own atoms), at the bonds of one interface in a stack of SiO₂ on the polar faces of GaN, at interface 1, the Ga face, (0001), of GaN under SiO₂"], "model": "The clean cell has 266 atoms and is 11.5 × 11.5 Å in the plane. It repeats 12 Å of GaN and 13 Å of amorphous SiO₂, with no vacuum. In the plane the GaN has r²SCAN's lattice constant (a = 3.184 Å). The film is one small, fully bonded network of about 2.3 g/cm³, which stands in for the glass. Interface 1 has 12 Ga–O bonds to the film. Interface 2 has seven N–Si and four N–Ga bonds to the film, with four Ga atoms in the film beside it. Both faces' bonding was chosen by counting electrons, to fill every bond and to offset the crystal's polarisation. The cell has one threefold Ga atom and three threefold O atoms. The cell is one of 48 networks that were annealed by switching bonds under a model of springs, with six H atoms on chosen sorts of site. The learned potential PET-MAD relaxed the lowest, and r²SCAN chose among eight for a low energy, a clean gap, a small field in the channel and a usual density. The cell was aged until 47 anneals and pushes with PET-MAD proposed nothing that r²SCAN put 0.01 eV lower. r²SCAN then relaxed its atoms and its period. A real interface has many local structures, and this is only one.", "method": "Plane-wave PAW DFT in our DFT code, with waves that fade out about a cutoff of 510 eV and end at 561, the one k-point (¼, ¼, ¼) and 0.01 eV of Gaussian smearing. A model of springs sketched routes for this step, with its possible partners and the sides from which they meet. PET-MAD and another learned potential followed those, and proposed 4 routes. The meta-GGA r²SCAN took a single point at each one's top, and relaxed the ends of each, with all atoms free in a fixed lattice. It ran a climbing-image nudged elastic band of five inner images on 3 of them, and the one with about the lowest top is given, with a preference for the named bonds and for low ends. The screened hybrid HSE06 then relaxed that route's ends and band again. The values in the double range-separated hybrid HISS are single points on HSE06's structures. The values in r²SCAN+rVV10 and the GGA RPBE are single points on r²SCAN's structures. The periodic images of each stage's fitted dipole are removed by this study's own model of layered dielectrics. Every functional's start, top and end were solved with a search for lower electronic states. This is one step at one site of one model, and another mechanism can be lower. The energies have no vibrations, tunnelling or temperature.", "known_errors": "Against 10 measured activation energies of H₂'s reaction with dangling bonds and of the H's loss, with zero-point terms, HSE06 was 0.35 eV off on average (16% of their size). That missed our marks, but beat predicting no change between like cases. The others' mean misses were: HISS 0.36 eV (17%), r²SCAN 0.39 eV (18%). At the Si and Ge of a channel, its barriers counted from H₂ in the gas were on average 0.33 eV too low (21%), and its energies to free an H atom 0.48 eV too high (18%). Some of the measured barriers count from H₂ dissolved in the oxide, which could move that first error by 0.1 eV (6%) either way. Those are all in Si, SiGe, SiC or SiO₂, and no other material's, passivant's or step's energy was checked. In 162 cases drawn at random, a wider search from another seed found a top over 0.1 eV lower in r²SCAN for 11, by up to 1.05 eV (65% of its barrier). In 124 cases, VASP's r²SCAN barrier on the same structures differed by 0.01 eV on average (0.9%).", "notes": ["In HSE06 the molecule starts bonded to Ga136, 1.26 eV under the separated parts, so the barrier from the start includes freeing it from there.", "In HSE06 and r²SCAN the program warned that an end may lie above its minimum, which would make the barrier from it too low.", "In HSE06 the path passes a well of at least 1.48 eV, so it is more than one step, and only one of its tops was climbed.", "In HSE06 the path dips at least 0.26 eV under its end on that side of the top, so the barrier from that dip is higher.", "In r²SCAN the path passes a well of at least 0.96 eV, so it is more than one step, and only one of its tops was climbed.", "In r²SCAN another route's end, with the products placed otherwise, lies 0.10 eV under this one's, so the barrier from there is that much higher."], "conventions": "The reaction energy is the end's less the start's. Each is this route's own local minimum, with the reactants or the products side by side, and their lowest form can lie well under it. Atoms keep their numbers in the clean stack, but for added ones and the site's own H, which follow those, and z runs across the layers. Each near atom is given in one periodic image, so a bond may cross the cell's edge. An IAO charge is an atom's charge in our DFT code's intrinsic atomic orbitals.", "bonds_in_HSE06": {"broken": ["Ga136–O267", "Ga150–O153", "O153–Si185", "O267–H269"], "formed": ["Ga136–O153", "Ga150–O267", "O153–H269", "Si185–O267"]}, "barrier_eV": {"HSE06": 2.17, "HISS": 2.21, "r²SCAN": 2.26, "r²SCAN+rVV10": 2.27, "RPBE": 2.2}, "reverse_barrier_eV": {"HSE06": 1.89, "HISS": 1.96, "r²SCAN": 2.01, "r²SCAN+rVV10": 2.03, "RPBE": 1.97}, "reaction_energy_eV": {"HSE06": 0.28, "HISS": 0.25, "r²SCAN": 0.25, "r²SCAN+rVV10": 0.24, "RPBE": 0.23}, "eV over the neutral site alone and H₂O in the gas": {"start": {"HSE06": -1.26, "HISS": -1.42, "r²SCAN": -1.48, "r²SCAN+rVV10": -1.71, "RPBE": -0.72}, "top": {"HSE06": 0.91, "HISS": 0.79, "r²SCAN": 0.77, "r²SCAN+rVV10": 0.56, "RPBE": 1.48}, "end": {"HSE06": -0.98, "HISS": -1.17, "r²SCAN": -1.24, "r²SCAN+rVV10": -1.46, "RPBE": -0.49}}, "agreement_of_the_functionals": {"spread_of_the_barrier": "0.10 eV, or 5% of HSE06's barrier", "all_give_the_reaction_energy_one_sign": true}, "paths": {"HSE06": {"distance_along_it_angstrom": [0.0, 3.32, 7.6, 11.41, 15.19, 19.79, 23.71], "uncorrected_energy_eV": [0.0, 0.97, 2.17, 0.97, 0.02, 1.5, 0.28], "lengths_angstrom": {"Ga136–O153": [3.07, 2.24, 1.81, 1.86, 3.37, 2.05, 1.79], "Ga136–O267": [1.96, 2.85, 4.03, 4.65, 5.25, 3.71, 3.21], "Ga150–O153": [1.86, 1.94, 2.68, 2.8, 1.9, 3.06, 3.69], "Ga150–O267": [3.75, 4.44, 3.91, 3.14, 3.04, 1.83, 1.97], "O153–Si185": [1.63, 1.66, 1.65, 1.63, 1.67, 1.78, 2.95], "O153–H269": [3.19, 2.33, 2.13, 2.91, 1.3, 0.97, 0.96], "Si185–O267": [3.22, 3.45, 1.99, 3.8, 3.73, 2.88, 1.71], "O267–H269": [0.98, 0.97, 0.97, 0.98, 1.16, 2.28, 3.54]}}, "r²SCAN": {"distance_along_it_angstrom": [0.0, 3.93, 7.31, 9.59, 13.77, 17.03, 20.98], "uncorrected_energy_eV": [0.0, 1.31, 2.0, 2.26, 0.27, 1.23, 0.25], "lengths_angstrom": {"Ga136–O153": [3.06, 2.12, 2.04, 1.78, 2.13, 2.1, 1.8], "Ga136–O267": [1.97, 3.96, 3.99, 3.68, 4.73, 3.97, 3.2], "Ga150–O153": [1.86, 2.03, 2.02, 3.31, 2.05, 3.02, 3.7], "Ga150–O267": [3.78, 5.02, 4.27, 3.36, 2.79, 1.87, 1.97], "O153–Si185": [1.64, 1.67, 1.69, 1.68, 1.67, 1.76, 2.95], "O153–H269": [3.21, 3.83, 2.29, 2.28, 2.73, 0.97, 0.96], "Si185–O267": [3.24, 3.58, 2.57, 2.01, 3.73, 3.26, 1.72], "O267–H269": [0.99, 0.96, 0.97, 0.97, 0.99, 2.72, 3.54]}}}, "hydrogen's_vibrations_in_r²SCAN": {"moving_atoms_with_all_others_held": ["H269"], "harmonic_modes_per_cm": {"start": [787, 1196, 3187], "top": [529, 1177, 3611], "end": [326, 750, 3719]}, "note": "The top's unstable mode needs atoms that are held here, so it isn't among these, and the top's zero-point term keeps a mode too many.", "zero_point_energy_to_add_eV": {"barrier": {"H": 0.009, "D": 0.006}, "reverse_barrier": {"H": 0.032, "D": 0.023}, "reaction_energy": {"H": -0.023, "D": -0.017}}}, "rates": {"about": "Estimates as (kT/h) exp(−barrier/kT), with any zero-point term above, and with no entropy or tunnelling. They are for atoms that already lie as at that end, so the supply of a reactant isn't in them. A barrier under 0.15 eV has none, nor has a path with no top between its ends, or an end that is held or that lies over a dip. The isotope ratio is from the harmonic partition functions of the modes above. An error of 0.1 eV is a factor of 18 at 125 °C, and of 6 at 400 °C.", "forward at 125 °C": {"log10_per_second": {"HSE06": -14.7, "HISS": -15.2, "r²SCAN": -15.8, "r²SCAN+rVV10": -15.9, "RPBE": -15.0}, "spread_in_decades": 1.2, "rate_over_that_with_D_for_every_moving_H": 0.9}, "forward at 400 °C": {"log10_per_second": {"HSE06": -3.2, "HISS": -3.5, "r²SCAN": -3.8, "r²SCAN+rVV10": -3.9, "RPBE": -3.4}, "spread_in_decades": 0.7, "rate_over_that_with_D_for_every_moving_H": 0.9}, "reverse at 125 °C": {"log10_per_second": {"r²SCAN": -12.9, "r²SCAN+rVV10": -13.2, "RPBE": -12.4}, "spread_in_decades": 0.8, "rate_over_that_with_D_for_every_moving_H": 0.9}, "reverse at 400 °C": {"log10_per_second": {"r²SCAN": -2.1, "r²SCAN+rVV10": -2.3, "RPBE": -1.8}, "spread_in_decades": 0.5, "rate_over_that_with_D_for_every_moving_H": 0.9}}, "electrons_in_HSE06": {"gap of GaN, eV": 3.21, "start": {"iao_charges": {"O267": -0.65, "H268": 0.41, "H269": 0.41, "O153": -0.88, "Si185": 1.78}}, "top": {"iao_charges": {"O267": -0.7, "H268": 0.38, "H269": 0.39, "O153": -0.88, "Si185": 1.75}}, "end": {"iao_charges": {"O267": -0.73, "H268": 0.43, "H269": 0.38, "O153": -0.82, "Si185": 1.82}}}, "ends_in_HSE06": {"start": [{"atom": "O267", "bonds_angstrom": {"H269": 0.983, "H268": 0.991, "Ga136": 1.962}, "bond_angles_degrees": [103.2, 109.2, 129.6]}, {"atom": "H268", "bonds_angstrom": {"O267": 0.991}}, {"atom": "H269", "bonds_angstrom": {"O267": 0.983}}, {"atom": "O153", "bonds_angstrom": {"Si185": 1.633, "Ga150": 1.86}, "bond_angles_degrees": [117.5]}, {"atom": "Si185", "bonds_angstrom": {"O238": 1.608, "O243": 1.613, "O153": 1.633, "O228": 1.639}, "bond_angles_degrees": [104.7, 107.3, 108.1, 110.5, 112.7, 113.6]}], "end": [{"atom": "O267", "bonds_angstrom": {"H268": 0.975, "Si185": 1.714, "Ga150": 1.973}, "bond_angles_degrees": [117.9, 119.7, 121.9]}, {"atom": "H268", "bonds_angstrom": {"O267": 0.975}}, {"atom": "H269", "bonds_angstrom": {"O153": 0.957}}, {"atom": "O153", "bonds_angstrom": {"H269": 0.957, "Ga136": 1.795}, "bond_angles_degrees": [116.9]}, {"atom": "Si185", "bonds_angstrom": {"O238": 1.587, "O228": 1.609, "O243": 1.612, "O267": 1.714}, "bond_angles_degrees": [97.5, 105.4, 112.0, 112.9, 113.1, 114.8]}]}, "near_atoms_in_HSE06_angstrom": {"start": {"H269": [0.47, 2.82, -0.33], "O267": [0.46, 2.14, -1.04], "H268": [-0.11, 1.38, -0.75], "O154": [1.21, -1.18, -0.95], "O153": [-1.53, 0.46, -1.09], "Si185": [-2.55, 1.38, -0.2], "Si178": [2.07, -1.44, 0.36], "Ga142": [0.98, -0.84, -2.72], "O235": [-1.29, -1.01, 2.32], "O243": [-3.58, 0.32, 0.46], "O228": [-1.66, 2.2, 0.9], "N135": [-0.81, -1.38, -3.36], "Ga150": [-2.07, 0.01, -2.81], "Ga136": [0.05, 2.32, -2.95], "N121": [1.4, 0.99, -3.38], "O238": [-3.28, 2.46, -1.13], "O226": [0.33, 3.9, 1.04], "Si189": [-1.28, 3.71, 1.36], "N129": [-1.69, 1.79, -3.54], "Si204": [-4.78, -0.62, -0.13], "Ga137": [3.19, 1.65, -2.88], "O266": [2.87, 3.46, 0.75], "Si198": [1.83, 4.54, 1.34], "H156": [2.18, 4.56, -1.3], "Ga145": [-3.09, 2.99, -2.86], "N122": [0.4, 4.13, -3.46], "O242": [-1.94, 4.8, 0.39], "Ga138": [2.19, 4.64, -2.83]}, "top, those over 0.1 Å from the start": {"H269": [0.0, 0.0, 0.0], "O267": [-0.65, 0.4, 0.6], "H268": [-0.96, -0.29, 1.21], "O154": [1.35, -0.96, -0.87], "O153": [-0.63, 1.5, -1.37], "Si185": [-1.91, 1.61, -0.33], "Si178": [2.28, -1.39, 0.38], "Ga142": [0.93, -0.75, -2.66], "O235": [-1.13, -1.27, 2.41], "O243": [-2.93, 0.23, -0.43], "O228": [-1.77, 2.47, 1.05], "N135": [-0.88, -1.33, -3.27], "Ga150": [-2.22, 0.04, -2.96], "Ga136": [-0.14, 2.28, -2.93], "O238": [-2.91, 2.67, -1.15], "O226": [0.31, 4.12, 1.13], "Si189": [-1.27, 3.93, 1.44], "N129": [-1.86, 1.76, -3.68], "Si204": [-4.47, -0.41, -0.35], "H156": [2.08, 4.54, -1.3], "N122": [0.29, 4.1, -3.45], "O242": [-1.96, 5.05, 0.51]}, "end, those over 0.1 Å from the start": {"H269": [0.69, 2.96, -0.64], "O267": [-1.57, 0.27, -1.02], "H268": [-0.74, -0.12, -0.68], "O154": [1.05, -1.12, -0.91], "O153": [0.11, 2.33, -1.06], "Si185": [-2.51, 1.37, -0.1], "O228": [-1.69, 2.16, 1.04], "O238": [-3.18, 2.33, -1.16], "O226": [0.31, 3.99, 1.21]}}, "other_routes_in_r²SCAN": ["Its top lies 0.51 eV over the given one's, and in it O267–H269 doesn't change as named and Si185–O267 doesn't change as named.", "Its top lies 0.79 eV over the given one's."], "run_times": ["r²SCAN relaxation in our DFT code (266 atoms): 59 s on 16 vCPUs (AMD EPYC).", "r²SCAN single point with a search for lower states in our DFT code, 4 runs (266 to 269 atoms): 186 to 392 s each on 16 vCPUs (AMD EPYC, AMD EPYC 9755).", "sketches of the reaction's routes from a model of springs: 4 s on 2 vCPUs (AMD EPYC).", "searches for saddles and their ends with a learned potential, and not DFT (269 atoms): 178 s on one shared H100.", "r²SCAN single point in our DFT code, 4 runs (269 atoms): 42 to 151 s each on 16 vCPUs (AMD EPYC, Intel Xeon).", "r²SCAN relaxation of a reaction's end in our DFT code, 8 runs (269 atoms): 97 to 459 s each on 16 vCPUs (AMD EPYC, AMD EPYC 9755, Intel Xeon, Intel Xeon 6975P-C).", "search of the reaction's routes with the learned potential PET-MAD (269 atoms): 973 s on 16 vCPUs (Intel Xeon).", "r²SCAN elastic band in our DFT code, 3 runs (269 atoms): 1,058 to 7,394 s each on 16 vCPUs (Intel Xeon, Intel Xeon 6975P-C).", "HSE06 relaxation in our DFT code (266 atoms): 371 s on 16 vCPUs (AMD EPYC).", "HSE06 single point with a search for lower states in our DFT code (266 atoms): 41 s on one H200.", "HSE06 relaxation of a reaction's end in our DFT code, 2 runs (269 atoms): 356 to 748 s each on 16 vCPUs (AMD EPYC, AMD EPYC 9755).", "HSE06 elastic band in our DFT code (269 atoms): 5,083 s on 32 vCPUs (AMD EPYC).", "HSE06 single point with a search for lower states in our DFT code, 3 runs (269 atoms): 1,420 to 1,796 s each on 32 vCPUs (AMD EPYC 9755).", "HISS single point with a search for lower states in our DFT code, 3 runs (269 atoms): 1,459 to 1,795 s each on 32 vCPUs (AMD EPYC 9755, Intel Xeon).", "HISS single point with a search for lower states in our DFT code (266 atoms): 93 s on one H200.", "RPBE single point with a search for lower states in our DFT code, 4 runs (266 to 269 atoms): 93 to 390 s each on 16 vCPUs (AMD EPYC, Intel Xeon).", "r²SCAN+rVV10 single point with a search for lower states in our DFT code, 4 runs (266 to 269 atoms): 152 to 311 s each on 16 vCPUs (AMD EPYC, Intel Xeon).", "r²SCAN displacements of hydrogen in our DFT code, 3 runs (269 atoms): 251 to 595 s each on 16 vCPUs (AMD EPYC 9755, Intel Xeon)."]}